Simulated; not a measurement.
{"formula": "ErRu2Ge2", "space_group": "I4/mmm", "property": "phonon spectrum", "method": {"name": "harmonic phonons by finite displacements in r²SCAN", "program": "Our DFT code for the forces and phonopy 4.13 for the interpolation, with our own scripts for the force constants and sums", "known_error": "In our tests on crystals that r²SCAN makes metals without moments, the entropy at 298 K was typically 2% from the measured one and at worst 13% too low (13 crystals), the highest optical frequency at Γ, without any longitudinal shift, typically 4% and at worst 14% (14), and the zone's boundary wasn't tested."}, "notes": ["The force constants are from frozen waves at 10 distinct wavevectors, on a superlattice that is at least 11 Å across.", "The electrons are smeared by 0.15 eV, which weakens any anomaly that comes from the Fermi surface.", "The sums over the modes are given whether or not the crystal survives to each temperature, and leave out anharmonicity, thermal expansion and the electrons' part.", "The sums also lack the part of the 4f electrons that are held in the core.", "The k-points can move a metal's low modes far: in our tests a denser mesh raised one by half in one metal, and made a large imaginary one real in another.", "An instability that the Fermi surface causes between the calculated wavevectors could be missed, as could a weak one to a uniform strain.", "The Debye temperature is that of a Debye spectrum with the same mean frequency, and can lie far from the usual one, which rests on the sound waves.", "The dispersion's lines are in the reciprocal axes of the conventional cell, and run from Γ up to the wave that doubles the primitive cell. A point with * is interpolated, which is least sure for the lowest branches, and can make a real mode imaginary.", "Wavevectors q are in the reciprocal axes of the conventional cell.", "Our tests of these vibrations against measurement had no crystal with a partly filled 4f shell in the core.", "The remaining notes are on the crystal's structure and ground state.", "Er is calculated as trivalent, with its 4f electrons held in the core, so their moment and levels are left out. Its PAW file is pslibrary's, regenerated with an added f projector that was set by agreement with VASP."], "structure": {"cell": {"a": 4.23, "c": 9.722}, "sites": [["Er", "2a", 0, 0, 0], ["Ru", "4d", 0, 0.5, 0.25], ["Ge", "4e", 0, 0, 0.3698]], "relaxed_in": "r²SCAN", "starting_structure": "a calculated one from the Materials Project"}, "values": {"has_imaginary_modes": false, "highest_frequency_cm-1": 300, "optical_frequencies_at_gamma_cm-1": [77, 93, 93, 141, 141, 167, 249, 262, 277, 277, 297, 297], "frequencies_at_zone_boundary_cm-1": {"q = (1/2, 1/2, 0)": [65, 72, 80, 92, 111, 112, 174, 189, 190, 240, 241, 251, 258, 279, 290], "q = (1/2, 0, 1/2)": [66, 68, 74, 81, 109, 124, 136, 170, 200, 246, 247, 263, 281, 283, 286], "q = (0, 0, 1)": [68, 68, 77, 77, 80, 133, 133, 143, 154, 200, 275, 275, 277, 300, 300]}, "dispersion_cm-1": {"(ζ, 0, 0)": {"ζ = 0": [0, 0, 0, 77, 93, 93, 141, 141, 167, 249, 262, 277, 277, 297, 297], "ζ = 1/4*": [45, 51, 73, 73, 96, 102, 137, 160, 173, 246, 259, 275, 279, 288, 293], "ζ = 1/2": [68, 74, 80, 90, 112, 113, 121, 173, 201, 246, 252, 263, 281, 283, 286], "ζ = 3/4*": [71, 76, 77, 90, 103, 124, 128, 156, 171, 211, 271, 272, 277, 293, 295], "ζ = 1": [68, 68, 77, 77, 80, 133, 133, 143, 154, 200, 275, 275, 277, 300, 300]}, "(ζ, ζ, 0)": {"ζ = 0": [0, 0, 0, 77, 93, 93, 141, 141, 167, 249, 262, 277, 277, 297, 297], "ζ = 1/8*": [32, 33, 63, 74, 91, 101, 141, 151, 167, 247, 261, 276, 278, 292, 296], "ζ = 1/4": [58, 59, 71, 82, 89, 134, 137, 170, 171, 246, 256, 271, 274, 282, 291], "ζ = 3/8*": [64, 70, 81, 90, 91, 127, 163, 181, 186, 247, 248, 251, 263, 283, 288], "ζ = 1/2": [65, 72, 80, 92, 111, 112, 174, 189, 190, 240, 241, 251, 258, 279, 290]}, "(0, 0, ζ)": {"ζ = 0": [0, 0, 0, 77, 93, 93, 141, 141, 167, 249, 262, 277, 277, 297, 297], "ζ = 1/4*": [20, 20, 39, 79, 91, 91, 140, 140, 166, 243, 266, 276, 276, 298, 298], "ζ = 1/2": [40, 40, 66, 88, 88, 95, 136, 136, 162, 228, 271, 275, 275, 299, 299], "ζ = 3/4*": [57, 57, 76, 83, 83, 126, 134, 134, 156, 211, 275, 275, 275, 299, 299], "ζ = 1": [68, 68, 77, 77, 80, 133, 133, 143, 154, 200, 275, 275, 277, 300, 300]}}, "density_of_states": {"bin_width_cm-1": 20, "percent_of_modes": [0, 1, 3, 17, 10, 6, 7, 4, 8, 4, 1, 3, 9, 15, 12]}, "mean_frequency_cm-1": 174, "mean_frequency_by_element_cm-1": {"Er": 75, "Ru": 186, "Ge": 212}, "debye_temperature_of_the_mean_frequency_K": 334, "widest_gap_cm-1": 0, "zero_point_energy_meV_per_atom": 32.4, "vibrational_free_energy_meV_per_atom": {"50 K": 32, "100 K": 28, "200 K": 8, "298 K": -22, "600 K": -156, "1000 K": -394}, "vibrational_entropy_J_per_K_mol_atoms": {"50 K": 4.0, "100 K": 11.8, "200 K": 24.8, "298 K": 33.7, "600 K": 50.5, "1000 K": 63.1}, "isochoric_heat_capacity_J_per_K_mol_atoms": {"50 K": 7.6, "100 K": 15.3, "200 K": 21.5, "298 K": 23.3, "600 K": 24.5, "1000 K": 24.8}, "isochoric_specific_heat_at_298_K_J_per_g_K": 0.226, "mean_on_site_force_constant_N_per_m": {"Er": 57, "Ru": 241, "Ge": 215}, "rms_displacement_along_one_axis_at_298_K_Å": {"Er": 0.094, "Ru": 0.068, "Ge": 0.071}, "rms_displacement_along_one_axis_at_0_K_Å": {"Er": 0.038, "Ru": 0.034, "Ge": 0.037}, "rms_displacement_by_axis_at_298_K_Å": {"Er": {"c": 0.103, "perpendicular to c": 0.089}, "Ru": {"c": 0.079, "perpendicular to c": 0.062}, "Ge": {"c": 0.073, "perpendicular to c": 0.07}}}, "ground_state": {"method": "r²SCAN", "program": "our DFT code", "energy_above_hull_meV_per_atom": 0, "magnetic_order_without_4f_moments": "none"}, "notes_on_the_results": {"notes": ["The zone's boundary is listed only where a wave doubles the cell. The softest mode there has 95% of its kinetic energy on Er, and moves the atoms mostly along c. Er moves furthest.", "The spectrum has no gap wider than 6 cm⁻¹."]}, "run_times": {"this_property": ["Our DFT code, r²SCAN single point (5 atoms, 1,152 k-points): 26 s on 4 vCPUs (Intel Xeon).", "Our DFT code, r²SCAN single point, 35 runs: from 13 s (5 atoms, 1,152 k-points) to 2.8 min (20 atoms, 288 k-points) on 16 vCPUs, summing to 44 min.", "phonopy, phonon spectrum and thermal properties from given force constants (5 atoms): 1 s on 4 vCPUs (Intel Xeon).", "phonopy, phonon density of states from given force constants (5 atoms): 1 s on 4 vCPUs (Intel Xeon).", "phonopy, phonon dispersion from given force constants (5 atoms): 1 s on 4 vCPUs (Intel Xeon).", "Together these used 12 vCPU-hours."]}}